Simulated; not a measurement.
{"formula": "Mg2(SO3)(SO4)", "space_group": "P-1", "property": "refractive index and optical absorption", "method": {"name": "r²SCAN by independent particles, moved to HSE06's gap, without excitons, local fields, phonons or spin–orbit coupling", "program": "dft", "known_error": "In our tests on 54 crystals with direct gaps over 1.2 eV, it missed the refractive index measured below the gap by 3% on average, while Abbe numbers were about a quarter too high, and absorption near the edge was often only half the measured."}, "notes": ["The onsets share the error of HSE06's gap. In our tests on 19 crystals other than halides to which it gave over 6 eV, HSE06 missed the measured gap, mostly an edge of absorption, by 0.65 eV on average, and was usually too narrow.", "The remaining notes are on the crystal's structure and ground state.", "The gap in r²SCAN is typically 20 to 30% too narrow, by our tests."], "structure": {"cell": {"a": 5.716, "b": 5.806, "c": 9.265, "alpha": 71.92, "beta": 75.38, "gamma": 85.49}, "sites": [["Mg", "2i", 0.0934, 0.225, 0.0274], ["Mg", "2i", 0.2569, 0.1414, 0.4999], ["S", "2i", 0.0055, 0.5496, 0.6894], ["S", "2i", 0.4729, 0.034, 0.8039], ["O", "2i", 0.036, 0.5242, 0.8509], ["O", "2i", 0.0678, 0.8051, 0.5897], ["O", "2i", 0.1693, 0.376, 0.6302], ["O", "2i", 0.2054, 0.9779, 0.902], ["O", "2i", 0.2446, 0.4818, 0.3096], ["O", "2i", 0.3783, 0.1673, 0.1156], ["O", "2i", 0.4742, 0.9777, 0.6498]], "relaxed_in": "r²SCAN", "starting_structure": "a calculated one from the Alexandria database"}, "values": {"refractive_index_at_long_wavelengths": 1.6, "electronic_permittivity": 2.55, "refractive_index_at_589_nm": 1.61, "refractive_index_at_589_nm_by_polarisation": {"at 26° from b": 1.56, "at 23° from c": 1.63, "at 28° from a": 1.65}, "birefringence_at_long_wavelengths": 0.088, "birefringence_at_589_nm": 0.092, "abbe_number": 65, "onset_of_direct_absorption_at_1_per_μm_eV": 6.77, "onset_above_band_gap_eV": 0.16, "onset_of_direct_absorption_at_10_per_μm_eV": 6.94, "direct_absorption_at_589_nm_per_μm": 0, "efficiency_of_an_ideal_solar_cell_0.5_μm_thick_by_direct_absorption_percent": 0.0}, "ground_state": {"method": "r²SCAN", "program": "dft", "energy_above_hull_meV_per_atom": 104, "magnetic_order": "none"}, "notes_on_the_results": {"notes": ["Every transition is moved up by 1.03 eV, which makes the least direct gap 6.74 eV, as in HSE06. The band gap in HSE06 is 6.61 eV, and without phonons nothing is absorbed between the two.", "The transition across r²SCAN's least direct gap, at Γ, is weak: its Kane energy 2|p|²/m is 0.20 eV, as a mean over polarisations. The first transition at that point whose mean Kane energy is 1 eV or more lies 2.23 eV higher.", "Some polarisation reaches 1 per μm at 6.74 eV, and at 6.93 eV all of them do, a spread of 0.19 eV. The first polarisation lies at 42° from a and the last at 45° from c, 87° apart.", "Up to 14 eV, the mean ε₂, smoothed by 0.1 eV, has peaks of 0.95 at 7.1 eV, 1.5 at 7.8 eV, 1.6 at 9.2 eV and 2.8 at 11.2 eV."]}, "run_times": {"this_property": ["HSE06 single point with band energies (22 atoms, 24 k-points, bands at 5 k-points): 17 s on 16 vCPUs (AMD EPYC).", "r²SCAN single point with independent-particle optics (22 atoms, 72 k-points, 36-point k-mesh for the optics, 141 bands, k·p interpolation between the k-points): 28 s on 16 vCPUs (AMD EPYC).", "r²SCAN single point with independent-particle optics (22 atoms, 72 k-points, 1 k-point for the optics, 44 empty bands): 13 s on 16 vCPUs (AMD EPYC).", "Together these used 15 vCPU-minutes."]}}